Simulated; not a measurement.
{"formula": "BaBiO2F", "space_group": "P2_1/m", "property": "infrared spectrum", "method": {"name": "r²SCAN, from the harmonic vibrations at Γ and the Born charges", "program": "dft", "known_error": "In our tests of r²SCAN on 200 measured infrared and Raman lines of 41 crystals, half of the frequencies were within 1.6% and nine in ten within 7%, soft ones worst, but no intensity was compared with a measurement."}, "notes": ["By symmetry, the optical modes are 10Ag + 5Bg, seen in Raman spectra alone; and 4Au + 8Bu, seen in infrared spectra alone.", "Only a few kinds of bond are examined in naming a mode's motion, so it may also stretch others.", "The lines are at their harmonic, transverse frequencies. Stability away from Γ wasn't calculated. Intensities are areas, averaged over directions and for a mole of the formula as it's written. A relative one has the largest as 100, and is null where symmetry forbids the line. Brackets give the direction of the field that is absorbed. Only the main shares of the kinetic energy are given.", "The values leave out spin–orbit coupling."], "caution": "The crystal's structure or ground state is in some doubt; see the notes after the results.", "structure": {"cell": {"a": 6.986, "b": 4.308, "c": 8.205, "beta": 118.02}, "sites": [["Ba", "2e", 0.2239, 0.25, 0.4665], ["Bi", "2e", 0.1826, 0.25, 0.9622], ["O", "2e", 0.0254, 0.25, 0.6796], ["O", "2e", 0.9367, 0.25, 0.0522], ["F", "2e", 0.529, 0.25, 0.3683]], "relaxed_in": "r²SCAN", "starting_structure": "a calculated one from the Open Quantum Materials Database"}, "values": {"infrared_active_lines": 12, "strongest_line_cm-1": 222, "its_intensity_km_per_mol": 1242, "total_intensity_km_per_mol": 2816, "highest_polar_longitudinal_frequency_cm-1": 635, "lines": [{"frequency_cm-1": 39, "symmetry": "Bu (⊥ b)", "relative_intensity": 0, "raman_active": false, "kinetic_energy": "Ba 44%, Bi 38%"}, {"frequency_cm-1": 57, "symmetry": "Ag", "relative_intensity": null, "raman_active": true, "kinetic_energy": "Ba 49%, Bi 35%"}, {"frequency_cm-1": 64, "symmetry": "Au (∥ b)", "relative_intensity": 0, "raman_active": false, "kinetic_energy": "Ba 50%, Bi 42%"}, {"frequency_cm-1": 69, "symmetry": "Bg", "relative_intensity": null, "raman_active": true, "kinetic_energy": "Bi 67%, Ba 29%"}, {"frequency_cm-1": 87, "symmetry": "Ag", "relative_intensity": null, "raman_active": true, "kinetic_energy": "Ba 51%, Bi 44%"}, {"frequency_cm-1": 93, "symmetry": "Bg", "relative_intensity": null, "raman_active": true, "kinetic_energy": "Ba 65%, Bi 32%"}, {"frequency_cm-1": 101, "symmetry": "Bu (⊥ b)", "relative_intensity": 1, "raman_active": false, "kinetic_energy": "Ba 43%, Bi 28%, F 16%"}, {"frequency_cm-1": 148, "symmetry": "Ag", "relative_intensity": null, "raman_active": true, "kinetic_energy": "Bi 62%, Ba 23%"}, {"frequency_cm-1": 153, "symmetry": "Ag", "relative_intensity": null, "raman_active": true, "kinetic_energy": "Ba 70%, Bi 24%"}, {"frequency_cm-1": 158, "symmetry": "Bu (⊥ b)", "relative_intensity": 17, "raman_active": false, "kinetic_energy": "F 76%, Ba 21%"}, {"frequency_cm-1": 159, "symmetry": "Ag", "relative_intensity": null, "raman_active": true, "kinetic_energy": "F 81%, Bi 16%"}, {"frequency_cm-1": 167, "symmetry": "Au (∥ b)", "relative_intensity": 10, "raman_active": false, "kinetic_energy": "F 87%"}, {"frequency_cm-1": 182, "symmetry": "Bu (⊥ b)", "relative_intensity": 15, "raman_active": false, "kinetic_energy": "O 49%, F 28%, Ba 19%"}, {"frequency_cm-1": 188, "symmetry": "Bg", "relative_intensity": null, "raman_active": true, "kinetic_energy": "F 94%"}, {"frequency_cm-1": 197, "symmetry": "Ag", "relative_intensity": null, "raman_active": true, "kinetic_energy": "O 91%"}, {"frequency_cm-1": 218, "symmetry": "Ag", "relative_intensity": null, "raman_active": true, "kinetic_energy": "F 92%"}, {"frequency_cm-1": 222, "symmetry": "Au (∥ b)", "relative_intensity": 100, "raman_active": false, "kinetic_energy": "O 92%", "motion": "stretches Bi–O"}, {"frequency_cm-1": 241, "symmetry": "Bu (⊥ b)", "relative_intensity": 7, "raman_active": false, "kinetic_energy": "F 50%, O 38%"}, {"frequency_cm-1": 249, "symmetry": "Ag", "relative_intensity": null, "raman_active": true, "kinetic_energy": "O 85%"}, {"frequency_cm-1": 283, "symmetry": "Bg", "relative_intensity": null, "raman_active": true, "kinetic_energy": "O 97%"}, {"frequency_cm-1": 308, "symmetry": "Au (∥ b)", "relative_intensity": 3, "raman_active": false, "kinetic_energy": "O 98%", "motion": "stretches Bi–O"}, {"frequency_cm-1": 332, "symmetry": "Bu (⊥ b)", "relative_intensity": 2, "raman_active": false, "kinetic_energy": "O 83%"}, {"frequency_cm-1": 466, "symmetry": "Bu (⊥ b)", "relative_intensity": 45, "raman_active": false, "kinetic_energy": "O 91%", "motion": "stretches Bi–O"}, {"frequency_cm-1": 485, "symmetry": "Ag", "relative_intensity": null, "raman_active": true, "kinetic_energy": "O 99%", "motion": "stretches Bi–O"}, {"frequency_cm-1": 515, "symmetry": "Bg", "relative_intensity": null, "raman_active": true, "kinetic_energy": "O 100%", "motion": "stretches Bi–O"}, {"frequency_cm-1": 578, "symmetry": "Bu (⊥ b)", "relative_intensity": 26, "raman_active": false, "kinetic_energy": "O 94%", "motion": "stretches Bi–O"}, {"frequency_cm-1": 608, "symmetry": "Ag", "relative_intensity": null, "raman_active": true, "kinetic_energy": "O 94%", "motion": "stretches Bi–O"}]}, "ground_state": {"method": "r²SCAN", "program": "dft", "energy_above_hull_meV_per_atom": 50, "magnetic_order": "none"}, "notes_on_the_results": {"notes": ["The Born charges, as means over directions and each element's atoms, are 2.65 for Ba, 3.16 for Bi, −2.20 for O and −1.41 for F. A line's dipole needn't follow from the mean Born charges, since their principal values run from 1.85 to 4.37 for Bi and from −3.98 to −0.86 for O.", "The remaining notes are on the crystal's structure and ground state.", "The crystal's relaxation moved far from the starting structure.", "Without spin–orbit coupling, a wide gap in r²SCAN of an oxide of Bi is typically within about 10% of the measured edge of absorption."]}, "run_times": {"this_property": ["r²SCAN DFPT Γ-point phonons, permittivity and Born charges with their ground state (10 atoms, 48 k-points, further k-points of its own for the field's response): 20 s on 16 vCPUs (Intel Xeon)."]}}